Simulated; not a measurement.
{"formula": "ZrNiCu4", "space_group": "F-43m", "property": "electric field gradients and quadrupole couplings", "method": {"name": "r²SCAN", "program": "dft", "known_error": "In our tests on 74 crystals, 83 quadrupole couplings of various elements lay typically 10% from the measured ones, and within 25% four times in five, though small ones can be far off."}, "notes": ["The gradients are for atoms at rest. Vzz is the tensor's principal value of largest size. A coupling is the size of eQVzz/h, for the isotope's tabulated quadrupole moment Q (Stone, IAEA, INDC(NDS)-0833, 2021)."], "values": {"sites": {"Zr": {"Vzz_1e21_V_per_m2": 0.0}, "Ni": {"Vzz_1e21_V_per_m2": 0.0}, "Cu": {"Vzz_1e21_V_per_m2": -2.77, "asymmetry": 0.0, "Vzz_axis": "along ⟨111⟩", "isotope": "63Cu", "quadrupole_coupling_size_MHz": 14.7, "highest_NQR_line_MHz": 7.37}}}, "structure": {"cell": {"a": 6.775}, "sites": [["Zr", "4a", 0, 0, 0], ["Ni", "4c", 0.25, 0.25, 0.25], ["Cu", "16e", 0.6241, 0.6241, 0.6241]], "relaxed_in": "r²SCAN", "starting_structure": "a calculated one from the Alexandria database"}, "ground_state": {"method": "r²SCAN", "program": "dft", "energy_above_hull_meV_per_atom": 27, "magnetic_order": "none"}, "notes_on_the_results": {"notes": ["Among the atoms of Cu, Vzz lies along 4 different directions.", "By Löwdin's projections, Cu's d orbitals hold 9.73 electrons, and dxy + dx²−y² − (dxz + dyz)/2 − dz² is −0.02, with z along the axis of Vzz. These counts move charge from anions to cations, so they compare only between sites with like neighbours, and to about 0.03 electron. A positive imbalance makes Vzz more positive, but uneven p orbitals, which aren't counted, often outweigh it."]}, "run_times": {"this_property": ["r²SCAN single point with electric field gradients, 2 runs (6 atoms): 20 s (13×13×13 k-mesh) and 33 s (17×17×17 k-mesh) on 4 vCPUs (AMD EPYC).", "r²SCAN single point (6 atoms, 11×11×11 k-mesh): 18 s on 4 vCPUs (AMD EPYC).", "Together these used 4.7 vCPU-minutes."]}}